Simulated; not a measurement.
{"formula": "Rb2ThPaTe4", "space_group": "P2/m", "property": "band gap", "method": {"name": "HSE06, without phonons or spin–orbit coupling", "program": "dft", "known_error": "In our tests HSE06 left no gap in two magnets that are measured to have one of about 1 eV or more."}, "notes": ["The calculation keeps the crystal's symmetry, so it could miss a gap that needs orbitals or charges to order, or atoms to pair.", "The remaining notes are on the crystal's structure and ground state.", "Few compounds of Pa have been made, so a missing competing phase is likelier than usual.", "A partly filled 5f shell has several states in r²SCAN, and a calculation can end in one that is up to 0.1 eV per atom above the lowest, with another gap and another ranking of the magnetic orders. In our tests, r²SCAN's volumes for metals with moments on uranium, plutonium or americium ran from 6% too small to 15% too large.", "The ground state's moments on protactinium are the spins alone, without the orbital moments that spin–orbit coupling brings. The real moments on protactinium, and their order, may be quite different, and in many such metals they vanish.", "DFT can miss strong correlation in the 5f bands of protactinium, so the real states at the Fermi level may be quite different.", "r²SCAN+rVV10 can give a metal moments that are too large, or that the real one lacks, and can choose the wrong order."], "caution": "The crystal's structure or ground state is in some doubt; see the notes after the results.", "values": {"band_gap_eV": 0.0}, "structure": {"cell": {"a": 7.793, "b": 4.431, "c": 9.03, "beta": 106.2}, "sites": [["Rb", "1a", 0, 0, 0], ["Rb", "1e", 0.5, 0.5, 0], ["Th", "1f", 0, 0.5, 0.5], ["Pa", "1g", 0.5, 0, 0.5], ["Te", "2m", 0.2391, 0, 0.7128], ["Te", "2n", 0.2629, 0.5, 0.2881]], "relaxed_in": "r²SCAN+rVV10", "starting_structure": "a calculated one from the Alexandria database"}, "ground_state": {"method": "r²SCAN+rVV10", "program": "dft", "energy_above_hull_meV_per_atom": 47, "band_gap_eV": 0.0, "band_gap_with_spin_orbit_eV": 0.0, "magnetic_order": "antiferromagnetic", "kind_of_order_is_decided_in_this_method": false}, "notes_on_the_results": {"notes": ["The remaining notes are on the crystal's structure and ground state.", "The magnetic order is undecided, since the lowest states are too close to rank with confidence.", "In its magnetic order, a distortion shifts atoms by up to 0.02 Å, which is averaged out in the structure that is given."]}, "run_times": {"this_property": ["HSE06 single point with band energies, 2 runs (32 atoms, 4 k-points, bands at 9 k-points, spin-polarised): 35 to 40 min each on 32 vCPUs (Intel Xeon).", "PBEsol+U single point, 2 runs (32 atoms, 4 k-points, spin-polarised): 4.3 to 8.0 min each on 4 vCPUs (Intel Xeon).", "PBEsol+U search for the lowest filling of the orbitals, with its SCF unconverged (32 atoms, 4 k-points, spin-polarised, light settings): 11 min on 4 vCPUs (Intel Xeon).", "HSE06 single point with band energies, with its SCF unconverged, 4 runs (32 atoms, 4 k-points, bands at 9 k-points, spin-polarised): 8.5 to 23 min each on 32 vCPUs, summing to 56 min.", "Together these used 71 vCPU-hours."]}}